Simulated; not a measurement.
{"fragment": "SiCl2F2", "formula": "SiCl2F2", "face": "tetragonal WSi₂(112)", "about": "Part of a network of reactions for the thermal atomic layer deposition of WSi2 on itself. The slab was cut from the crystal at rev-vdW-DF2's lattice (a = 3.226, c = 7.858 Å), and is 8.4 Å thick, with its lowest 57% of atoms held and Si outermost. In rev-vdW-DF2 it had the lowest surface energy of 19 endings of 9 low-index faces that aren't polar, each in its smallest cell, at chemical potentials midway between those of the film's equilibria with its two neighbouring solids. In rev-vdW-DF2's tests of this slab with Cl, CO and an adatom, a finer k-mesh than the energies' moved an energy of adsorption by up to 0.005 eV (0.3%), a wider cell (where the site was the same) by 0.04 eV (2.4%), and more held layers by 0.09 eV (5.5%), where the percentages are of those energies' mean size. Its outer atoms shift off their symmetric places, in patterns that lie within 0.02 eV a cell of one another. The film is taken to be this form of the crystal, though it may grow in another, or be amorphous.", "method": "Plane-wave PAW DFT. rev-vdW-DF2 made the structures and vibrations, from starts that learned potentials proposed, and r²SCAN+rVV10, optB88-vdW and RPBE are single points on those structures. optB88-vdW is close kin to rev-vdW-DF2, so their agreement shows little, and RPBE has no dispersion, so it binds large fragments too weakly. A star marks what is adsorbed. Each fragment is alone in its cell on a clean face, where a film that grows is crowded and rough. Energies are electronic, with no zero-point energy unless they say so. The slab is W24Si60, with its lowest 48 atoms held, in a cell of 1.24 nm² by 27.5 Å, with a dipole correction. Its k-mesh is 2×2 shifted for structures and 3×3 for energies, which are extrapolated from a Gaussian smearing of 0.2 eV. Each energy had a search for lower electronic states. rev-vdW-DF2's also tested for a magnet, and the other methods have spin only where it found one. Free molecules and solids were relaxed in rev-vdW-DF2 too, in cells and meshes of their own, and each method has one cutoff for them and the slab. Atoms count as bonded within 1.22 times the sum of their covalent radii plus 0.1 Å, and hollows of different stacking aren't told apart. Wavenumbers are with the slab held still, so by the reduced mass the stretch of a bond to one of its atoms is too low, by up to about half where that atom is much the lighter.", "search": "The learned potential PET-MAD relaxed 64 starts, which were made by bringing the free molecule down onto the face, so a form that lies behind a barrier isn't among them. It then tried 32 changes to the lowest. Another learned potential relaxed 96 more starts. DFT relaxed 5 of the proposed structures.", "known_errors": ["Against 9 binding energies of H, O and small molecules on Ru, Rh and Ir, derived from measurements, the mean absolute error was 0.33 eV (29% of the mean size) in rev-vdW-DF2, 0.49 (43%) in r²SCAN+rVV10, 0.33 (29%) in optB88-vdW and 0.29 (25%) in RPBE. In rev-vdW-DF2, all of them were too strong. RPBE's error is mostly that of NH₃ and two alkanes, which it binds too weakly or not at all. In rev-vdW-DF2, 7 differences between them of over 0.2 eV (0.61 on average) were 25% off, and 100% had the right sign. So rev-vdW-DF2 missed our pass mark (0.2 eV and 25%, with differences under 50% off and 85% right in sign). Trends between faces are barely tested. No measured case had a halogen, a precursor or a large ligand, or was on Mo or a compound.", "A random 75 early fragments were searched again, about three times as hard and from another seed. In rev-vdW-DF2 that found a state over 0.1 eV lower (3% of a mean formation energy) in 6 of them, by at most 0.8 eV. The larger ones among them had had about 50 to 65 starts on PET-MAD, where later ones have 112."], "adsorption_energy_eV": {"reaction": "SiCl2F2(g) → SiCl2F2*", "rev-vdW-DF2": -0.33, "r²SCAN+rVV10": -0.34, "optB88-vdW": -0.42, "RPBE": 0.18, "range": "0.60 eV, 189% of their mean size (0.09 eV without RPBE)", "signs": "differ, but only by RPBE's"}, "formation_energy_eV": {"reaction": "2 HF(g) + SiH4(g) + 2 HCl(g) → SiCl2F2* + 4 H2(g)", "rev-vdW-DF2": -4.46, "r²SCAN+rVV10": -4.76, "optB88-vdW": -4.71, "RPBE": -3.5, "range": "1.26 eV, 29% of their mean size (0.30 eV without RPBE)", "signs": "agree"}, "desorption": {"about": "Whole, by detailed balance with an ideal gas, assuming that every collision sticks with no barrier, on 15 sites a nm². It may react sooner. The adsorbate's atoms vibrate harmonically on a rigid slab, with imaginary modes and those under 50 cm⁻¹ raised to that, which understates the entropy of what is loosely bound.", "°C": [200, 300, 400], "rev-vdW-DF2_zero_point_change_on_adsorbing_eV": 0.02, "free_energy_of_adsorption_at_10_Pa_eV": {"rev-vdW-DF2": [0.87, 1.11, 1.34], "r²SCAN+rVV10": [0.86, 1.09, 1.33], "optB88-vdW": [0.78, 1.02, 1.25]}, "log10_rate_constant_per_s": {"rev-vdW-DF2": [13.1, 13.6, 13.8], "r²SCAN+rVV10": [13.0, 13.4, 13.7], "optB88-vdW": [12.2, 12.7, 13.1], "range": [0.9, 0.9, 0.7]}, "unbound_at_this_structure_or_too_weakly_bound_for_a_rate_in": ["RPBE"]}, "in_rev-vdW-DF2": {"bonded": "no bond to the slab", "bonds_to_the_slab_Å": "none, and the nearest contact is 3.48 Å", "own_bonds_Å": {"F1–Si2": 1.58, "Si2–F3": 1.58, "Si2–Cl4": 2.02, "Si2–Cl5": 2.02}, "bader_charge_e": -0.05, "bader_charges_e": {"F1": -0.85, "Si2": 3.11, "F3": -0.83, "Cl4": -0.74, "Cl5": -0.74}, "work_function_eV": {"clean": 4.63, "with_it": 4.7}, "largest_move_of_a_slab_atom_Å": 0.04, "wavenumbers_cm-1": "6i 17 21 31 37 40 164 195 257 292 304 489 618 868 943", "poses_and_their_eV_above_it_on_the_structures_mesh": [["no bond to the slab", 0.0], ["no bond to the slab", 0.05]], "structure_Å": "F1 0.00 0.00 3.30; Si2 1.11 -1.06 3.70; F3 1.13 -1.16 5.28; Cl4 0.64 -2.86 2.91; Cl5 2.91 -0.41 3.05"}, "run_times": ["a search for a fragment's poses with the learned potential PET-MAD (89 atoms): 267 s on 16 vCPUs (AMD EPYC).", "relaxations with a learned potential, and not DFT (89 atoms): 18 s on one shared H100.", "rev-vdW-DF2 relaxation of a slab, 6 runs (84 to 89 atoms): 26 to 259 s each on 16 vCPUs (AMD EPYC).", "rev-vdW-DF2 single point on a slab, with a search for lower electronic states, 3 runs (84 to 89 atoms): 15 to 298 s each on 16 vCPUs (AMD EPYC).", "r²SCAN+rVV10 single point on a slab, with a search for lower electronic states, 2 runs (84 to 89 atoms): 90 to 226 s each on 16 vCPUs (AMD EPYC).", "optB88-vdW single point on a slab, with a search for lower electronic states, 2 runs (84 to 89 atoms): 30 to 45 s each on 16 vCPUs (AMD EPYC).", "RPBE single point on a slab, with a search for lower electronic states, 2 runs (84 to 89 atoms): 39 to 44 s each on 16 vCPUs (AMD EPYC, Intel Xeon).", "rev-vdW-DF2 force constants of an adsorbate by finite differences in the DFT code (89 atoms): 439 s on 16 vCPUs (AMD EPYC)."]}